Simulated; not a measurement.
{"formula": "CsK3Cd2H8", "space_group": "P-3m1", "property": "refractive index and optical absorption", "method": {"name": "r²SCAN by independent particles, moved to HSE06's gap, without excitons, local fields, phonons or spin–orbit coupling", "program": "dft", "known_error": "In our tests on 54 crystals with direct gaps over 1.2 eV, it missed the refractive index measured below the gap by 3% on average, while Abbe numbers were about a quarter too high, and absorption near the edge was often only half the measured."}, "notes": ["The onsets share the error of HSE06's gap. In our tests on 150 semiconductors to which it gave 1 to 4 eV, HSE06 missed the measured gap by 0.3 eV on average, and was up to about 1 eV too narrow in ionic ones.", "The remaining notes are on the crystal's structure and ground state.", "The gap in r²SCAN is typically 20 to 30% too narrow, by our tests."], "structure": {"cell": {"a": 6.02, "c": 9.898}, "sites": [["Cs", "1a", 0, 0, 0], ["K", "1b", 0, 0, 0.5], ["K", "2d", "1/3", "2/3", 0.2705], ["Cd", "2d", "1/3", "2/3", 0.7], ["H", "2d", "1/3", "2/3", 0.5187], ["H", "6i", 0.1681, 0.8319, 0.7581]], "relaxed_in": "r²SCAN", "starting_structure": "a calculated one from the Alexandria database"}, "values": {"refractive_index_at_long_wavelengths": 1.68, "electronic_permittivity": 2.82, "refractive_index_at_589_nm": 1.73, "refractive_index_at_589_nm_by_polarisation": {"across c": 1.72, "along c": 1.76}, "birefringence_at_long_wavelengths": 0.029, "birefringence_at_589_nm": 0.039, "abbe_number": 18, "onset_of_direct_absorption_at_1_per_μm_eV": 3.7, "onset_above_band_gap_eV": 0.03, "onset_of_direct_absorption_at_10_per_μm_eV": 4.46, "direct_absorption_at_589_nm_per_μm": 0, "efficiency_of_an_ideal_solar_cell_0.5_μm_thick_by_direct_absorption_percent": 0.5}, "ground_state": {"method": "r²SCAN", "program": "dft", "energy_above_hull_meV_per_atom": 62, "magnetic_order": "none"}, "notes_on_the_results": {"notes": ["Every transition is moved up by 0.60 eV, which makes the least direct gap 3.68 eV, as in HSE06. That is also its band gap, to within 0.02 eV.", "The transition across r²SCAN's least direct gap, at Γ, is weak: its Kane energy 2|p|²/m is 0.89 eV, as a mean over polarisations (0.00 across c and 2.7 along c). The first transition at that point whose mean Kane energy is 1 eV or more lies 1.75 eV higher.", "Some polarisation reaches 1 per μm at 3.68 eV, and at 4.01 eV all of them do, a spread of 0.33 eV. By axis, it is first reached at 4.01 eV across c and 3.68 eV along c.", "Up to 11 eV, the mean ε₂, smoothed by 0.1 eV, has a peak of 5.7 at 6.5 eV."]}, "run_times": {"this_property": ["HSE06 single point with band energies (14 atoms, 18 k-points, bands at 3 k-points): 11 s on 16 vCPUs (Intel Xeon).", "r²SCAN single point with independent-particle optics (14 atoms, 75 k-points, 101 bands, k·p interpolation between the k-points): 31 s on 4 vCPUs (Intel Xeon).", "r²SCAN single point with independent-particle optics (14 atoms, 75 k-points, 1 k-point for the optics, 27 empty bands): 10 s on 4 vCPUs (Intel Xeon).", "Together these used 5.7 vCPU-minutes."]}}